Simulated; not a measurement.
{"material": "Pt(001) on Ti-ended Ti₃AlC₂(0001) (312 MAX structure)", "family": "metal films on ceramics with which they would react", "design": {"metal": "Pt(001)", "substrate": "Ti3AlC2(0001):Ti"}, "interface": "Pt(001) on Ti-ended Ti₃AlC₂(0001) (312 MAX structure)", "metal_structure": "fcc", "model": "A clean film on a clean face, at 0 K. It is strained to a common cell with at least six of its atoms to a layer, and never to a smaller one or a multiple of that, even where the two lattices match, so it usually meets the face at many different sites. The work of adhesion is the work to part them, or twice the metal's surface energy if that is less. The contact angle follows from it by the Young–Dupré equation.", "method": "r²SCAN+rVV10 with PAW at 450 eV, in the DFT code. The learned potential PET-MAD searched for the face's reconstruction and the film's placing, and DFT relaxed the lowest that it found, with the ceramic's lower half held and the film's outer layers rigid. There is no dipole correction. Each material's crystal and surface energy, and an insulator's band edges, were calculated once beforehand, and aren't among this design's timed runs.", "check_against_measurements": {"summary": "This method failed its check. On 45 pairs that would react, changes in the work of adhesion were 1.3 J/m² from those of liquid drops, mostly read at second hand, where 0.45 was allowed and predicting none gives 0.94. Under half of the large changes had the right sign. The drops' works were divided by 0.78, for temperature. A real drop lies on the products of its reaction, while this film lies on the unreacted crystal. The angle was not scored, and the height and any barrier are unchecked.", "properties": {}}, "warnings": ["This face's ending names its highest atoms, or an ionic crystal's highest cation, which needn't make up its whole outer plane."], "caution": "Some of these results are doubtful; see the notes after them.", "work_of_adhesion_J_per_m2": 5.0, "work_to_part_J_per_m2": 6.77, "work_to_part_before_sides_relax_J_per_m2": 6.95, "work_to_part_by_PET_MAD_J_per_m2": 6.05, "given_back_as_sides_relax_J_per_m2": {"film": 0.08, "ceramic": 0.1}, "contact_angle_degrees": 0, "metal_surface_energy_J_per_m2": 2.5, "ceramic_surface_energy_mean_of_both_faces_J_per_m2": 2.29, "first_layer_above_highest_ceramic_atom_angstrom": 2.09, "first_layer_to_nearest_ceramic_atom": {"Pt–Ti": {"least_angstrom": 2.54, "mean_angstrom": 2.57, "film_atoms": 8, "film_atoms_near_the_least": 8, "near_means_within_angstrom": 0.35}, "Pt–C": {"least_angstrom": 3.32, "mean_angstrom": 3.41, "film_atoms": 8, "film_atoms_near_the_least": 8, "near_means_within_angstrom": 0.35}, "Pt–Al": {"least_angstrom": 9.14, "mean_angstrom": 9.23, "film_atoms": 8, "film_atoms_near_the_least": 8, "near_means_within_angstrom": 0.35}}, "in_the_top_angstrom_of_a_cell_of_the_bare_face": "1 Ti", "area_angstrom2": 56.9, "film_principal_strains": [-0.0342, -0.0441], "angle_as_laid_between_film_shortest_in_plane_bond_and_face_shortest_repeat_degrees": 0.0, "k_mesh": [5, 3, 1], "crystals": ["Ti₃AlC₂ is indexed in P63/mmc, with a = 3.064 Å, c = 18.600 Å, as DFT relaxed it. It started from the Materials Project's entry mp-3747, which PET-MAD relaxed first."], "structure_relaxed_by_PET_MAD": {"cell_angstrom": [[4.596, -2.653, 0.0], [3.064, 10.614, 0.0], [0.0, 0.0, 35.678]], "elements": ["Ti", "Ti", "Ti", "Ti", "Ti", "Ti", "Ti", "C", "C", "C", "C", "C", "C", "C", "Ti", "Ti", "Ti", "Ti", "Ti", "Ti", "Ti", "C", "C", "C", "C", "C", "C", "C", "Ti", "Ti", "Ti", "Ti", "Ti", "Ti", "Ti", "Al", "Al", "Al", "Al", "Al", "Al", "Al", "Ti", "Ti", "Ti", "Ti", "Ti", "Ti", "Ti", "C", "C", "C", "C", "C", "C", "C", "Ti", "Ti", "Ti", "Ti", "Ti", "Ti", "Ti", "C", "C", "C", "C", "C", "C", "C", "Ti", "Ti", "Ti", "Ti", "Ti", "Ti", "Ti", "Al", "Al", "Al", "Al", "Al", "Al", "Al", "Pt", "Pt", "Pt", "Pt", "Pt", "Pt", "Pt", "Pt", "Pt", "Pt", "Pt", "Pt", "Pt", "Pt", "Pt", "Pt", "Pt", "Pt", "Pt", "Pt", "Pt", "Pt", "Pt", "Pt", "Pt", "Pt", "Pt", "Pt", "Pt", "Pt", "Pt", "Pt"], "positions_angstrom": [[6.119, 3.498, 21.873], [4.596, 0.858, 21.91], [3.089, 3.543, 21.814], [3.083, -1.765, 21.91], [1.552, 0.868, 21.792], [4.623, 6.212, 21.875], [3.069, 8.815, 21.811], [3.054, 7.054, 20.739], [1.518, 4.41, 20.729], [4.604, 4.434, 20.739], [4.585, -0.885, 20.722], [3.069, 1.77, 20.736], [6.125, 7.085, 20.728], [1.529, -0.898, 20.735], [4.598, 7.955, 19.438], [3.062, 5.307, 19.44], [6.122, 5.302, 19.439], [1.521, 2.656, 19.432], [4.597, 2.647, 19.439], [-0.012, 0.001, 19.432], [3.066, -0.006, 19.436], [6.125, 3.534, 18.136], [4.591, 0.882, 18.134], [3.062, 3.534, 18.135], [3.059, -1.772, 18.133], [1.529, 0.881, 18.133], [4.593, 6.187, 18.136], [3.061, 8.84, 18.135], [3.06, 7.072, 17.054], [1.529, 4.419, 17.054], [4.592, 4.419, 17.054], [4.592, -0.888, 17.052], [3.059, 1.767, 17.053], [6.124, 7.072, 17.053], [1.526, -0.888, 17.053], [4.593, 7.96, 14.766], [3.061, 5.307, 14.767], [6.125, 5.306, 14.767], [1.529, 2.654, 14.766], [4.593, 2.654, 14.766], [-0.004, 0.0, 14.766], [3.061, 0.0, 14.766], [3.064, 7.076, 12.473], [1.532, 4.422, 12.473], [4.596, 4.422, 12.473], [4.596, -0.884, 12.473], [3.064, 1.769, 12.473], [6.128, 7.076, 12.473], [1.532, -0.884, 12.473], [6.128, 3.538, 11.401], [4.596, 0.884, 11.401], [3.064, 3.538, 11.401], [6.128, 8.845, 11.401], [1.532, 0.884, 11.401], [4.596, 6.191, 11.401], [3.064, 8.845, 11.401], [4.596, 7.96, 10.104], [3.064, 5.307, 10.104], [6.128, 5.307, 10.104], [1.532, 2.653, 10.104], [4.596, 2.653, 10.104], [4.596, -2.653, 10.104], [3.064, -0.0, 10.104], [3.064, 7.076, 8.824], [1.532, 4.422, 8.824], [4.596, 4.422, 8.824], [4.596, -0.884, 8.824], [3.064, 1.769, 8.824], [6.128, 7.076, 8.824], [1.532, -0.884, 8.824], [6.128, 3.538, 7.735], [4.596, 0.884, 7.735], [3.064, 3.538, 7.735], [6.128, 8.845, 7.735], [1.532, 0.884, 7.735], [4.596, 6.191, 7.735], [3.064, 8.845, 7.735], [4.596, 7.96, 5.5], [3.064, 5.307, 5.5], [6.128, 5.307, 5.5], [1.532, 2.653, 5.5], [4.596, 2.653, 5.5], [7.66, 7.96, 5.5], [3.064, -0.0, 5.5], [2.75, 0.168, 23.952], [4.115, 2.514, 23.963], [5.462, 4.84, 24.009], [6.772, 7.16, 24.008], [5.023, -1.15, 23.996], [6.364, 1.139, 24.012], [3.121, 6.092, 24.007], [4.46, 8.426, 23.962], [0.915, -0.331, 26.101], [2.262, 2.0, 26.102], [3.613, 4.327, 26.123], [4.952, 6.655, 26.136], [3.214, -1.642, 26.139], [4.546, 0.664, 26.14], [5.89, 2.971, 26.136], [7.236, 5.296, 26.122], [2.734, 0.176, 28.215], [4.075, 2.497, 28.215], [5.415, 4.819, 28.215], [6.756, 7.141, 28.215], [5.032, -1.151, 28.215], [6.372, 1.171, 28.215], [3.117, 6.146, 28.215], [4.458, 8.468, 28.215], [0.915, -0.322, 30.178], [2.255, 2.0, 30.178], [3.596, 4.322, 30.178], [4.936, 6.643, 30.178], [3.213, -1.649, 30.178], [4.553, 0.673, 30.178], [5.894, 2.995, 30.178], [7.234, 5.317, 30.178]]}, "structure_relaxed_by_DFT": {"cell_angstrom": [[4.596, -2.653, 0.0], [3.064, 10.614, 0.0], [0.0, 0.0, 35.678]], "elements": ["Ti", "Ti", "Ti", "Ti", "Ti", "Ti", "Ti", "C", "C", "C", "C", "C", "C", "C", "Ti", "Ti", "Ti", "Ti", "Ti", "Ti", "Ti", "C", "C", "C", "C", "C", "C", "C", "Ti", "Ti", "Ti", "Ti", "Ti", "Ti", "Ti", "Al", "Al", "Al", "Al", "Al", "Al", "Al", "Ti", "Ti", "Ti", "Ti", "Ti", "Ti", "Ti", "C", "C", "C", "C", "C", "C", "C", "Ti", "Ti", "Ti", "Ti", "Ti", "Ti", "Ti", "C", "C", "C", "C", "C", "C", "C", "Ti", "Ti", "Ti", "Ti", "Ti", "Ti", "Ti", "Al", "Al", "Al", "Al", "Al", "Al", "Al", "Pt", "Pt", "Pt", "Pt", "Pt", "Pt", "Pt", "Pt", "Pt", "Pt", "Pt", "Pt", "Pt", "Pt", "Pt", "Pt", "Pt", "Pt", "Pt", "Pt", "Pt", "Pt", "Pt", "Pt", "Pt", "Pt", "Pt", "Pt", "Pt", "Pt", "Pt", "Pt"], "positions_angstrom": [[6.112, 3.495, 21.821], [4.587, 0.863, 21.846], [3.089, 3.556, 21.785], [3.074, -1.758, 21.847], [1.545, 0.875, 21.762], [4.622, 6.221, 21.824], [3.059, 8.81, 21.782], [3.052, 7.059, 20.701], [1.518, 4.412, 20.691], [4.602, 4.437, 20.701], [4.584, -0.882, 20.686], [3.065, 1.777, 20.704], [6.127, 7.088, 20.691], [1.523, -0.893, 20.704], [4.595, 7.96, 19.415], [3.061, 5.31, 19.417], [6.121, 5.303, 19.417], [1.525, 2.657, 19.417], [4.592, 2.649, 19.415], [-0.01, -0.001, 19.417], [3.062, -0.003, 19.414], [6.124, 3.539, 18.126], [4.592, 0.885, 18.126], [3.059, 3.538, 18.123], [3.059, -1.77, 18.126], [1.527, 0.884, 18.122], [4.591, 6.19, 18.126], [3.059, 8.845, 18.123], [3.06, 7.076, 17.044], [1.528, 4.423, 17.042], [4.592, 4.422, 17.044], [4.59, -0.884, 17.04], [3.06, 1.768, 17.044], [6.122, 7.075, 17.042], [1.528, -0.885, 17.044], [4.595, 7.96, 14.763], [3.063, 5.306, 14.763], [6.127, 5.306, 14.763], [1.53, 2.653, 14.763], [4.595, 2.653, 14.763], [-0.002, -0.0, 14.763], [3.063, -0.0, 14.763], [3.064, 7.076, 12.473], [1.532, 4.422, 12.473], [4.596, 4.422, 12.473], [4.596, -0.884, 12.473], [3.064, 1.769, 12.473], [6.128, 7.076, 12.473], [1.532, -0.884, 12.473], [6.128, 3.538, 11.401], [4.596, 0.884, 11.401], [3.064, 3.538, 11.401], [6.128, 8.845, 11.401], [1.532, 0.884, 11.401], [4.596, 6.191, 11.401], [3.064, 8.845, 11.401], [4.596, 7.96, 10.104], [3.064, 5.307, 10.104], [6.128, 5.307, 10.104], [1.532, 2.653, 10.104], [4.596, 2.653, 10.104], [4.596, -2.653, 10.104], [3.064, 0.0, 10.104], [3.064, 7.076, 8.824], [1.532, 4.422, 8.824], [4.596, 4.422, 8.824], [4.596, -0.884, 8.824], [3.064, 1.769, 8.824], [6.128, 7.076, 8.824], [1.532, -0.884, 8.824], [6.128, 3.538, 7.735], [4.596, 0.884, 7.735], [3.064, 3.538, 7.735], [6.128, 8.845, 7.735], [1.532, 0.884, 7.735], [4.596, 6.191, 7.735], [3.064, 8.845, 7.735], [4.596, 7.96, 5.5], [3.064, 5.307, 5.5], [6.128, 5.307, 5.5], [1.532, 2.653, 5.5], [4.596, 2.653, 5.5], [7.66, 7.96, 5.5], [3.064, -0.0, 5.5], [2.738, 0.176, 23.892], [4.108, 2.522, 23.911], [5.464, 4.846, 23.953], [6.768, 7.168, 23.97], [5.012, -1.142, 23.964], [6.356, 1.143, 23.97], [3.118, 6.09, 23.951], [4.453, 8.429, 23.909], [0.921, -0.331, 26.05], [2.267, 1.999, 26.05], [3.621, 4.324, 26.07], [4.957, 6.652, 26.086], [3.215, -1.64, 26.095], [4.547, 0.666, 26.095], [5.897, 2.971, 26.086], [7.244, 5.294, 26.069], [2.742, 0.17, 28.163], [4.082, 2.492, 28.163], [5.423, 4.814, 28.163], [6.763, 7.135, 28.163], [5.04, -1.156, 28.163], [6.38, 1.165, 28.163], [3.125, 6.14, 28.163], [4.466, 8.462, 28.163], [0.923, -0.327, 30.126], [2.263, 1.994, 30.126], [3.604, 4.316, 30.126], [4.944, 6.638, 30.126], [3.221, -1.654, 30.126], [4.561, 0.668, 30.126], [5.902, 2.989, 30.126], [7.242, 5.311, 30.126]]}, "work_of_adhesion_is_capped": "The calculated work to part is larger than the metal's own work of cohesion, so the work of adhesion is the latter. The work to part is the interface's, and a margin of under about 0.1 J/m² doesn't settle which would break first.", "notes_on_the_results": {"known_limit": "The work to part is the strained film's, while the metal's surface energy is the unstrained one. The contact angle, the cap on the work of adhesion and any interface energy therefore mix the two, and may be biased where the strain changes the film's area by over 5%, as it does in this cell. The size of that bias wasn't calculated. ", "warnings": ["The ceramic itself would cleave for less than the work of adhesion, at 4.58 J/m².", "By PET-MAD's energies of known phases, these two would react, by 0.49 eV an atom. This is their contact before any new phase has grown."]}, "run_times": ["search of a film's placings with PET-MAD (116 atoms): 45 s on 16 vCPUs (AMD EPYC).", "r²SCAN+rVV10 relaxation of a slab, 5 runs (32 to 116 atoms): 104 to 347 s each on 16 vCPUs (AMD EPYC, Intel Xeon)."]}